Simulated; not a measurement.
{"material": "amorphous ZrO₂ on Ga₂AsP", "family": "amorphous insulators on silicon, germanium and other cubic channels", "design": {"channel": "Ga2AsP", "host": "Zr", "guest": "Zr", "share": 0.3, "nitrogen": 0}, "what": "one periodic stack of amorphous ZrO₂ and Ga₂AsP(001), with two interfaces", "formula": "Ga48Zr40As20O92P20", "method": "A stack is periodic, with two abrupt interfaces on Ga₂AsP(001), and has no native oxide, interlayer, hydrogen or fixed charge. Both of the channel's faces end in Ga. The insulator has just enough extra anions to take the electrons of the faces' cut bonds. The channel is an unstrained, ordered cell of eight atoms, and not a random alloy. The insulator was melted and quenched between the faces by the learned potential PET-MAD, with every mass set to 25 u, under restraints that keep the channel whole, its back bonds free of anions, the anions apart and the film unpolarised. Then r²SCAN relaxed it for up to about eight steps at one k-point, with the channel's inner planes held, and lined up the two sides by the potentials at their atoms. The insulator's edges are medians over 6 cells of the glass alone, which PET-MAD quenched and r²SCAN relaxed. They are from PBE0 with 1/ε∞ of exact exchange, in one snapshot of PET-MAD's zero-point and 300 K vibrations. The channel's edges are HSE06's at r²SCAN's lattice, with the valence edge raised as spin–orbit coupling raises r²SCAN's. The code is our DFT code, but for the channel's lattice and spin–orbit shift and the glass's ε∞, which are VASP's.", "check_against_measurements": {"summary": "This method failed its check, against internal photoemission from one group on 12 channels and photoemission from seven groups on silicon. Between channels, a change in the insulator's conduction edge over the channel's valence edge was 0.68 eV off (root mean square), where 0.5 was allowed and predicting no change gives 0.70. A change of insulator was 0.69 eV off for electrons, against 0.64, and 0.87 for holes, against 0.92. Without silica, both were about twice as far off as predicting no change. Against internal photoemission, the conduction edges of insulators other than silica lay 0.5 eV too low on silicon, on average, and 0.5 eV too high on germanium. Barriers for holes were 0.7 eV too high on average, and Al₂O₃'s and HfO₂'s on silicon 0.9 to 2.3 eV too high. Nine of the alloy channels weren't compared, SiGe among them. The channel's gap, which the barrier for electrons subtracts, is unchecked, as are the density, the permittivity and the bonds.", "properties": {}}, "caveats": ["The potential feels no long-range field, and it sets where the ions near the interface end up, and so the interface's dipole. Melting eight pairs again in r²SCAN moved their mean barriers by up to 0.7 eV, and the standard errors leave that out.", "A stack has a gap if r²SCAN gives it over 0.3 eV at its one k-point. The others are averaged in, and the mean is unsound if they are the majority.", "By our own rule, a cell is partly crystallised if its cations' strongest Bragg peak is over half a perfect crystal's. Glassy ones have 0.15 to 0.4 of it, and some lie between.", "The hybrid's gaps of these glasses can miss those of real films by about 2 eV either way. Silica's is 9.9 eV against a measured 8.9 (Afanas'ev and Stesmans, 2000)."], "this_stack": {"electron_barrier_ev": 1.335, "hole_barrier_ev": 2.298, "r2scan_gap_at_one_k_point_ev": 2.101}, "mean_of_all_stacks": {"electron_barrier_ev": 1.178, "hole_barrier_ev": 2.454, "percent_with_a_gap": 100.0}, "partly_crystallised": false, "strongest_bragg_peak_of_the_cations": 0.258, "mean_atom_of_the_channel_faces": {"bonds_to_insulator_anions": 2.0, "bonds_to_insulator_cations": 0.0, "bonds_along_the_face": 0.0, "share_with_under_four_bonds": 0.0}, "largest_force_left_ev_angstrom": 0.243, "quench_ps": 13.8, "structure_from_learned_potential": {"lattice_angstrom": [[11.115, 0.0, 0.0], [0.0, 11.115, 0.0], [0.0, 0.0, 30.881]], "sites_fractional": [["Ga", 0.0072, 0.0047, 0.4529], ["Ga", 0.2889, 0.2879, 0.4554], ["Ga", 0.0238, 0.5307, 0.4579], ["Ga", 0.2541, 0.761, 0.4454], ["Ga", 0.5141, 0.0168, 0.4585], ["Ga", 0.7353, 0.235, 0.4478], ["Ga", 0.5152, 0.5009, 0.4407], ["Ga", 0.7059, 0.7358, 0.4508], ["P", 0.1299, 0.3821, 0.4125], ["As", 0.378, 0.1295, 0.4106], ["P", 0.1244, 0.8828, 0.4055], ["As", 0.3812, 0.6322, 0.402], ["P", 0.6308, 0.3681, 0.4006], ["As", 0.8837, 0.1287, 0.4055], ["P", 0.6158, 0.881, 0.406], ["As", 0.8716, 0.6296, 0.412], ["Ga", 0.0112, 0.2566, 0.3621], ["Ga", 0.2482, 0.0053, 0.3615], ["Ga", 0.0027, 0.7503, 0.3621], ["Ga", 0.2451, 0.5023, 0.3616], ["Ga", 0.5024, 0.247, 0.3594], ["Ga", 0.7481, 0.0014, 0.3615], ["Ga", 0.508, 0.7548, 0.3583], ["Ga", 0.7525, 0.5023, 0.3609], ["P", 0.125, 0.125, 0.3149], ["As", 0.375, 0.375, 0.3149], ["P", 0.125, 0.625, 0.3149], ["As", 0.375, 0.875, 0.3149], ["P", 0.625, 0.125, 0.3149], ["As", 0.875, 0.375, 0.3149], ["P", 0.625, 0.625, 0.3149], ["As", 0.875, 0.875, 0.3149], ["Ga", 0.0044, 0.0, 0.27], ["Ga", 0.2456, 0.25, 0.27], ["Ga", 0.0044, 0.5, 0.27], ["Ga", 0.2456, 0.75, 0.27], ["Ga", 0.5044, 0.0, 0.27], ["Ga", 0.7456, 0.25, 0.27], ["Ga", 0.5044, 0.5, 0.27], ["Ga", 0.7456, 0.75, 0.27], ["P", 0.125, 0.375, 0.225], ["As", 0.375, 0.125, 0.225], ["P", 0.125, 0.875, 0.225], ["As", 0.375, 0.625, 0.225], ["P", 0.625, 0.375, 0.225], ["As", 0.875, 0.125, 0.225], ["P", 0.625, 0.875, 0.225], ["As", 0.875, 0.625, 0.225], ["Ga", 0.0044, 0.25, 0.18], ["Ga", 0.2456, 0.0, 0.18], ["Ga", 0.0044, 0.75, 0.18], ["Ga", 0.2456, 0.5, 0.18], ["Ga", 0.5044, 0.25, 0.18], ["Ga", 0.7456, 0.0, 0.18], ["Ga", 0.5044, 0.75, 0.18], ["Ga", 0.7456, 0.5, 0.18], ["P", 0.125, 0.125, 0.135], ["As", 0.375, 0.375, 0.135], ["P", 0.125, 0.625, 0.135], ["As", 0.375, 0.875, 0.135], ["P", 0.625, 0.125, 0.135], ["As", 0.875, 0.375, 0.135], ["P", 0.625, 0.625, 0.135], ["As", 0.875, 0.875, 0.135], ["Ga", 0.0069, 0.9985, 0.0873], ["Ga", 0.2439, 0.2505, 0.0901], ["Ga", 0.0116, 0.4963, 0.0906], ["Ga", 0.2456, 0.7474, 0.0873], ["Ga", 0.5033, 0.006, 0.0897], ["Ga", 0.7523, 0.2385, 0.0901], ["Ga", 0.5022, 0.5047, 0.0887], ["Ga", 0.7357, 0.7576, 0.0923], ["P", 0.1352, 0.3787, 0.0428], ["As", 0.3654, 0.1234, 0.0434], ["P", 0.1151, 0.8619, 0.0395], ["As", 0.3785, 0.632, 0.0393], ["P", 0.6218, 0.3611, 0.05], ["As", 0.8818, 0.1207, 0.039], ["P", 0.6278, 0.8863, 0.0456], ["As", 0.8571, 0.6136, 0.0538], ["Ga", 0.993, 0.2745, 0.9985], ["Ga", 0.2565, 0.9778, 0.9985], ["Ga", 0.9535, 0.738, 0.0039], ["Ga", 0.2699, 0.486, 0.993], ["Ga", 0.4755, 0.2754, 0.0036], ["Ga", 0.7695, 0.9712, 0.9948], ["Ga", 0.495, 0.786, 0.9981], ["Ga", 0.759, 0.4643, 0.0084], ["O", 0.2146, 0.991, 0.8585], ["O", 0.2253, 0.0391, 0.9442], ["Zr", 0.3238, 0.9163, 0.906], ["O", 0.3767, 0.7237, 0.7271], ["Zr", 0.7113, 0.3161, 0.5499], ["Zr", 0.0759, 0.4274, 0.691], ["O", 0.1685, 0.7831, 0.9142], ["O", 0.2358, 0.2497, 0.8844], ["O", 0.6979, 0.0648, 0.748], ["O", 0.5401, 0.2412, 0.547], ["Zr", 0.3935, 0.3667, 0.6613], ["Zr", 0.5467, 0.4231, 0.92], ["O", 0.8945, 0.9521, 0.4919], ["Zr", 0.502, 0.6205, 0.6929], ["Zr", 0.9954, 0.4725, 0.925], ["O", 0.3497, 0.561, 0.5337], ["Zr", 0.1673, 0.8893, 0.805], ["O", 0.1842, 0.5188, 0.9421], ["O", 0.9296, 0.6399, 0.9513], ["Zr", 0.5338, 0.3919, 0.7618], ["O", 0.9828, 0.187, 0.8489], ["O", 0.1494, 0.6414, 0.4648], ["Zr", 0.6117, 0.6523, 0.542], ["O", 0.2271, 0.3265, 0.6777], ["Zr", 0.799, 0.464, 0.7574], ["O", 0.9015, 0.3296, 0.788], ["O", 0.1102, 0.0771, 0.4904], ["O", 0.4734, 0.0114, 0.8955], ["O", 0.7327, 0.2222, 0.6397], ["Zr", 0.7481, 0.9792, 0.5205], ["Zr", 0.4124, 0.3957, 0.5388], ["O", 0.8769, 0.4067, 0.8841], ["O", 0.7712, 0.3367, 0.4928], ["O", 0.0399, 0.2628, 0.7194], ["O", 0.636, 0.5419, 0.735], ["O", 0.225, 0.0572, 0.6722], ["O", 0.5916, 0.816, 0.8272], ["Zr", 0.3714, 0.1317, 0.7644], ["Zr", 0.0372, 0.2016, 0.7827], ["O", 0.1367, 0.5507, 0.7381], ["O", 0.6245, 0.5858, 0.8847], ["O", 0.6042, 0.7603, 0.9545], ["Zr", 0.0913, 0.166, 0.6608], ["O", 0.5688, 0.4622, 0.6551], ["Zr", 0.0995, 0.1336, 0.8999], ["O", 0.2182, 0.2272, 0.7914], ["O", 0.5189, 0.983, 0.5991], ["O", 0.5947, 0.7579, 0.6722], ["O", 0.2659, 0.7406, 0.8139], ["O", 0.027, 0.107, 0.6002], ["O", 0.8761, 0.4606, 0.6964], ["O", 0.7987, 0.8827, 0.7847], ["O", 0.2047, 0.7717, 0.5761], ["O", 0.1519, 0.5465, 0.5877], ["O", 0.9357, 0.0768, 0.6765], ["Zr", 0.0021, 0.44, 0.5778], ["Zr", 0.8924, 0.7589, 0.814], ["Zr", 0.2208, 0.6803, 0.6342], ["O", 0.5385, 0.2454, 0.9501], ["O", 0.9941, 0.9954, 0.9208], ["O", 0.646, 0.3067, 0.8849], ["Zr", 0.852, 0.9749, 0.7246], ["O", 0.3966, 0.477, 0.7264], ["Zr", 0.7355, 0.395, 0.6585], ["O", 0.8286, 0.752, 0.8784], ["O", 0.2268, 0.5061, 0.8272], ["O", 0.0455, 0.7823, 0.7719], ["O", 0.4117, 0.4127, 0.9763], ["O", 0.6766, 0.5124, 0.9593], ["O", 0.4996, 0.7627, 0.5718], ["Zr", 0.2244, 0.6183, 0.8854], ["O", 0.6083, 0.6089, 0.4729], ["O", 0.0591, 0.5959, 0.66], ["Zr", 0.6347, 0.8415, 0.6184], ["O", 0.3734, 0.8767, 0.9735], ["O", 0.2932, 0.7963, 0.5023], ["O", 0.0161, 0.8588, 0.8461], ["O", 0.6975, 0.8003, 0.5072], ["O", 0.3833, 0.7352, 0.8886], ["Zr", 0.5074, 0.6728, 0.8468], ["O", 0.4579, 0.2537, 0.7236], ["Zr", 0.1405, 0.1551, 0.5438], ["O", 0.8846, 0.8143, 0.7003], ["Zr", 0.3635, 0.8803, 0.5574], ["O", 0.1604, 0.7931, 0.6875], ["O", 0.276, 0.2652, 0.5156], ["O", 0.9887, 0.0395, 0.7649], ["Zr", 0.6066, 0.1363, 0.6928], ["O", 0.7828, 0.1446, 0.5567], ["O", 0.3541, 0.3247, 0.5966], ["Zr", 0.6461, 0.9829, 0.8068], ["O", 0.8789, 0.6118, 0.7764], ["O", 0.6609, 0.0967, 0.4746], ["O", 0.0304, 0.3404, 0.6343], ["O", 0.0482, 0.5955, 0.879], ["O", 0.4006, 0.4709, 0.8855], ["O", 0.0376, 0.3013, 0.5445], ["Zr", 0.443, 0.1419, 0.5875], ["O", 0.3548, 0.5646, 0.65], ["Zr", 0.2936, 0.601, 0.7689], ["Zr", 0.9898, 0.825, 0.9095], ["O", 0.4582, 0.556, 0.8003], ["O", 0.3464, 0.8291, 0.637], ["O", 0.4911, 0.2067, 0.6455], ["O", 0.7137, 0.9965, 0.6644], ["O", 0.471, 0.9724, 0.5132], ["O", 0.8548, 0.8403, 0.9713], ["O", 0.6795, 0.311, 0.7169], ["O", 0.7797, 0.9289, 0.5854], ["O", 0.2859, 0.0538, 0.5718], ["Zr", 0.8381, 0.0782, 0.6171], ["O", 0.4825, 0.0457, 0.8009], ["O", 0.4449, 0.2867, 0.8063], ["O", 0.2576, 0.9791, 0.7584], ["O", 0.7066, 0.0453, 0.9486], ["O", 0.4206, 0.3911, 0.471], ["O", 0.8139, 0.4188, 0.5933], ["Zr", 0.3181, 0.912, 0.6928], ["O", 0.4598, 0.0238, 0.71], ["O", 0.897, 0.4066, 0.9827], ["O", 0.0172, 0.5386, 0.5187], ["O", 0.5849, 0.4684, 0.5499], ["O", 0.7117, 0.6918, 0.5911], ["O", 0.6868, 0.3892, 0.8034], ["Zr", 0.3074, 0.3494, 0.8415], ["Zr", 0.7338, 0.6733, 0.929], ["Zr", 0.1906, 0.6387, 0.5308], ["O", 0.0468, 0.2708, 0.9417], ["Zr", 0.0202, 0.7066, 0.7127], ["O", 0.7156, 0.1048, 0.8495], ["Zr", 0.6066, 0.1226, 0.9071], ["Zr", 0.803, 0.2884, 0.8449]]}, "structure_after_r2scan": {"lattice_angstrom": [[11.115, 0.0, 0.0], [0.0, 11.115, 0.0], [0.0, 0.0, 30.881]], "sites_fractional": [["Ga", 0.9935, 0.0012, 0.4517], ["Ga", 0.2837, 0.2874, 0.4542], ["Ga", 0.0187, 0.5263, 0.4568], ["Ga", 0.2436, 0.7564, 0.4425], ["Ga", 0.5164, 0.0135, 0.4526], ["Ga", 0.7296, 0.2373, 0.4479], ["Ga", 0.5112, 0.4965, 0.4415], ["Ga", 0.7036, 0.7314, 0.4507], ["P", 0.128, 0.3817, 0.4112], ["As", 0.3731, 0.1282, 0.4095], ["P", 0.1168, 0.8824, 0.4042], ["As", 0.3794, 0.6306, 0.4023], ["P", 0.6273, 0.3681, 0.4], ["As", 0.8796, 0.133, 0.4052], ["P", 0.6193, 0.8776, 0.4042], ["As", 0.868, 0.6273, 0.4111], ["Ga", 0.0109, 0.2556, 0.3617], ["Ga", 0.2451, 0.0034, 0.3611], ["Ga", 0.9997, 0.7474, 0.3615], ["Ga", 0.2444, 0.5019, 0.3612], ["Ga", 0.5006, 0.2451, 0.3592], ["Ga", 0.749, 0.0027, 0.361], ["Ga", 0.5067, 0.7528, 0.3581], ["Ga", 0.7499, 0.5012, 0.3605], ["P", 0.125, 0.125, 0.3149], ["As", 0.375, 0.375, 0.3149], ["P", 0.125, 0.625, 0.3149], ["As", 0.375, 0.875, 0.3149], ["P", 0.625, 0.125, 0.3149], ["As", 0.875, 0.375, 0.3149], ["P", 0.625, 0.625, 0.3149], ["As", 0.875, 0.875, 0.3149], ["Ga", 0.0044, 0.0, 0.27], ["Ga", 0.2456, 0.25, 0.27], ["Ga", 0.0044, 0.5, 0.27], ["Ga", 0.2456, 0.75, 0.27], ["Ga", 0.5044, 0.0, 0.27], ["Ga", 0.7456, 0.25, 0.27], ["Ga", 0.5044, 0.5, 0.27], ["Ga", 0.7456, 0.75, 0.27], ["P", 0.125, 0.375, 0.225], ["As", 0.375, 0.125, 0.225], ["P", 0.125, 0.875, 0.225], ["As", 0.375, 0.625, 0.225], ["P", 0.625, 0.375, 0.225], ["As", 0.875, 0.125, 0.225], ["P", 0.625, 0.875, 0.225], ["As", 0.875, 0.625, 0.225], ["Ga", 0.0044, 0.25, 0.18], ["Ga", 0.2456, 0.0, 0.18], ["Ga", 0.0044, 0.75, 0.18], ["Ga", 0.2456, 0.5, 0.18], ["Ga", 0.5044, 0.25, 0.18], ["Ga", 0.7456, 0.0, 0.18], ["Ga", 0.5044, 0.75, 0.18], ["Ga", 0.7456, 0.5, 0.18], ["P", 0.125, 0.125, 0.135], ["As", 0.375, 0.375, 0.135], ["P", 0.125, 0.625, 0.135], ["As", 0.375, 0.875, 0.135], ["P", 0.625, 0.125, 0.135], ["As", 0.875, 0.375, 0.135], ["P", 0.625, 0.625, 0.135], ["As", 0.875, 0.875, 0.135], ["Ga", 0.0063, 0.999, 0.0876], ["Ga", 0.2438, 0.2502, 0.0902], ["Ga", 0.0107, 0.4974, 0.0905], ["Ga", 0.2451, 0.7475, 0.0873], ["Ga", 0.5035, 0.0065, 0.0897], ["Ga", 0.7515, 0.2395, 0.09], ["Ga", 0.5022, 0.5047, 0.0888], ["Ga", 0.7363, 0.7571, 0.0923], ["P", 0.1346, 0.3791, 0.0429], ["As", 0.3661, 0.1245, 0.0432], ["P", 0.1127, 0.8611, 0.0399], ["As", 0.3794, 0.6325, 0.0393], ["P", 0.621, 0.362, 0.0494], ["As", 0.8817, 0.1222, 0.0391], ["P", 0.6301, 0.8876, 0.0456], ["As", 0.856, 0.6136, 0.053], ["Ga", 0.9922, 0.2765, 0.9987], ["Ga", 0.2533, 0.9787, 0.9996], ["Ga", 0.9509, 0.7392, 0.0032], ["Ga", 0.2689, 0.4862, 0.9935], ["Ga", 0.4745, 0.2768, 0.0031], ["Ga", 0.7716, 0.973, 0.9941], ["Ga", 0.4972, 0.7867, 0.9988], ["Ga", 0.758, 0.4659, 0.0074], ["O", 0.2284, 0.9791, 0.8589], ["O", 0.225, 0.0383, 0.9448], ["Zr", 0.3301, 0.913, 0.9094], ["O", 0.3655, 0.7175, 0.7341], ["Zr", 0.6969, 0.3121, 0.5515], ["Zr", 0.0667, 0.4188, 0.6901], ["O", 0.169, 0.7796, 0.9161], ["O", 0.2409, 0.2398, 0.8843], ["O", 0.6865, 0.0519, 0.7474], ["O", 0.5263, 0.2326, 0.5481], ["Zr", 0.3822, 0.3581, 0.664], ["Zr", 0.5441, 0.4257, 0.9203], ["O", 0.8748, 0.9491, 0.4883], ["Zr", 0.4661, 0.633, 0.6866], ["Zr", 0.9934, 0.4742, 0.9251], ["O", 0.3223, 0.5492, 0.5323], ["Zr", 0.183, 0.8724, 0.8091], ["O", 0.1811, 0.5158, 0.9427], ["O", 0.9267, 0.6415, 0.9501], ["Zr", 0.5318, 0.3912, 0.7613], ["O", 0.9829, 0.1866, 0.849], ["O", 0.1413, 0.639, 0.4637], ["Zr", 0.6091, 0.6471, 0.5419], ["O", 0.2161, 0.3092, 0.6777], ["Zr", 0.7972, 0.4661, 0.7571], ["O", 0.8995, 0.3294, 0.7882], ["O", 0.0957, 0.0711, 0.49], ["O", 0.4804, 0.0053, 0.8968], ["O", 0.7185, 0.2233, 0.6362], ["Zr", 0.7292, 0.9761, 0.5186], ["Zr", 0.3977, 0.3897, 0.5391], ["O", 0.8759, 0.4101, 0.8834], ["O", 0.7565, 0.3357, 0.4944], ["O", 0.0292, 0.2545, 0.718], ["O", 0.6409, 0.5262, 0.733], ["O", 0.2137, 0.0407, 0.6679], ["O", 0.5826, 0.8101, 0.8258], ["Zr", 0.367, 0.1284, 0.7662], ["Zr", 0.0329, 0.2002, 0.7826], ["O", 0.134, 0.5363, 0.7373], ["O", 0.6164, 0.5889, 0.8839], ["O", 0.6055, 0.7626, 0.9547], ["Zr", 0.0817, 0.1574, 0.6594], ["O", 0.5501, 0.4583, 0.6544], ["Zr", 0.0982, 0.1344, 0.9013], ["O", 0.2143, 0.222, 0.7912], ["O", 0.4936, 0.9722, 0.598], ["O", 0.6017, 0.7381, 0.6717], ["O", 0.2822, 0.7216, 0.8204], ["O", 0.0177, 0.1039, 0.5985], ["O", 0.8686, 0.4476, 0.696], ["O", 0.8006, 0.8802, 0.7869], ["O", 0.2222, 0.7721, 0.5788], ["O", 0.1232, 0.5608, 0.5872], ["O", 0.9213, 0.073, 0.6742], ["Zr", 0.9863, 0.4368, 0.5762], ["Zr", 0.8994, 0.7572, 0.8141], ["Zr", 0.2055, 0.6739, 0.6349], ["O", 0.5348, 0.2473, 0.949], ["O", 0.9961, 0.9932, 0.9194], ["O", 0.6449, 0.3103, 0.8848], ["Zr", 0.8465, 0.974, 0.7251], ["O", 0.3916, 0.4761, 0.725], ["Zr", 0.7177, 0.3938, 0.6603], ["O", 0.8307, 0.7514, 0.8769], ["O", 0.2182, 0.4947, 0.8273], ["O", 0.0615, 0.7706, 0.7737], ["O", 0.4114, 0.4151, 0.9759], ["O", 0.6769, 0.5133, 0.9578], ["O", 0.4904, 0.7553, 0.5695], ["Zr", 0.2268, 0.6159, 0.8867], ["O", 0.6058, 0.6042, 0.4723], ["O", 0.0461, 0.5914, 0.6625], ["Zr", 0.6199, 0.8349, 0.6191], ["O", 0.3736, 0.8785, 0.9761], ["O", 0.2801, 0.7981, 0.4992], ["O", 0.0238, 0.8553, 0.846], ["O", 0.6945, 0.7915, 0.507], ["O", 0.3867, 0.7325, 0.894], ["Zr", 0.4939, 0.671, 0.8457], ["O", 0.4474, 0.252, 0.7242], ["Zr", 0.1275, 0.1529, 0.5422], ["O", 0.8857, 0.8145, 0.7023], ["Zr", 0.3656, 0.8813, 0.5497], ["O", 0.1508, 0.7886, 0.6864], ["O", 0.2639, 0.2634, 0.5136], ["O", 0.9784, 0.0418, 0.7628], ["Zr", 0.5946, 0.1297, 0.693], ["O", 0.7703, 0.1397, 0.5547], ["O", 0.3395, 0.3149, 0.5966], ["Zr", 0.6424, 0.9774, 0.8078], ["O", 0.884, 0.6178, 0.7705], ["O", 0.6541, 0.0993, 0.4714], ["O", 0.0285, 0.3378, 0.6316], ["O", 0.0494, 0.5974, 0.879], ["O", 0.394, 0.4732, 0.8857], ["O", 0.0245, 0.2998, 0.5417], ["Zr", 0.4268, 0.139, 0.5891], ["O", 0.3262, 0.5452, 0.6493], ["Zr", 0.2872, 0.5834, 0.7703], ["Zr", 0.992, 0.8217, 0.91], ["O", 0.4548, 0.54, 0.8005], ["O", 0.3685, 0.7792, 0.6531], ["O", 0.4777, 0.1982, 0.6469], ["O", 0.696, 0.9936, 0.6617], ["O", 0.4878, 0.9554, 0.5073], ["O", 0.8575, 0.8436, 0.9701], ["O", 0.669, 0.2964, 0.7152], ["O", 0.7585, 0.9272, 0.5838], ["O", 0.2796, 0.0484, 0.5647], ["Zr", 0.8215, 0.0755, 0.6156], ["O", 0.4788, 0.0394, 0.8013], ["O", 0.4424, 0.2801, 0.8063], ["O", 0.2526, 0.9697, 0.7597], ["O", 0.7118, 0.0526, 0.9485], ["O", 0.4167, 0.3856, 0.4709], ["O", 0.8018, 0.418, 0.5929], ["Zr", 0.3047, 0.9045, 0.6965], ["O", 0.4459, 0.0206, 0.7108], ["O", 0.8959, 0.4072, 0.9819], ["O", 0.0064, 0.5371, 0.517], ["O", 0.5691, 0.464, 0.5487], ["O", 0.705, 0.6915, 0.591], ["O", 0.6852, 0.3858, 0.8027], ["Zr", 0.3086, 0.345, 0.8425], ["Zr", 0.7298, 0.674, 0.9272], ["Zr", 0.1763, 0.644, 0.5306], ["O", 0.0451, 0.2705, 0.9414], ["Zr", 0.0125, 0.6982, 0.7155], ["O", 0.7111, 0.1054, 0.8487], ["Zr", 0.6076, 0.1244, 0.9072], ["Zr", 0.8009, 0.289, 0.845]]}, "definitions": "The barrier for holes is the channel's valence edge less the insulator's, and that for electrons is the insulator's conduction edge less the channel's. By our own rule, the glass's valence edge passes over one filled level for every 20 anions, which in oxides usually puts it 0.2 to 0.7 eV under the highest, and with nitrogen can put it further. Its conduction edge passes over up to as many empty levels that are spread over fewer than ten atoms.", "run_times": ["r²SCAN and HSE06 on the channel's crystal in our DFT code (8 atoms): 49 s on 16 vCPUs (AMD EPYC).", "melt, quench and vibrations of the glass with PET-MAD, 6 runs (99 atoms): 888 to 1,535 s each on 4 vCPUs (AMD EPYC, Intel Xeon).", "r²SCAN relaxation of the glass in our DFT code, 6 runs (99 atoms): 70 to 394 s each on 16 vCPUs (AMD EPYC, Intel Xeon).", "levels of the glass in our DFT code, once with HSE06 and twice with dielectric-dependent PBE0, 6 runs (99 atoms): 195 to 486 s each on 16 vCPUs (AMD EPYC, Intel Xeon).", "melt and quench of the insulator on the channel with PET-MAD, 10 runs (220 atoms): 690 to 1,530 s each on 16 vCPUs (AMD EPYC, Intel Xeon).", "r²SCAN relaxation of the stack in our DFT code, 10 runs (220 atoms): 178 to 397 s each on 16 vCPUs (AMD EPYC, Intel Xeon)."]}